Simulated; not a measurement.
{"formula": "BaBiSbO6", "space_group": "P-31c", "property": "point defect", "of": {"defect": "Sb on Bi's site"}, "method": {"name": "r²SCAN supercell at one k-point, searched from several starting structures in PBEsol, relaxed in VASP, given its energies by single points in our DFT code, corrected for its size, and set against HSE06's band edges", "program": "VASP 6.6.1 for the supercells' structures, with our DFT code for their energies, our DFT code for the band edges and the permittivity, and pydefect 0.10.1 for the correction", "known_error": "This sort of defect wasn't checked systematically, but donors' levels deeper than 0.1 eV were 0.4 eV from measured ones on average, and anion vacancies' 0.6 eV, and localised holes were up to 0.8 eV too deep; formation energies were 0.5 eV off for Schottky and Frenkel pairs, nearly all in halides, and a like calculation of neutral oxygen vacancies was 0.8 eV off. All those tests but the oxygen vacancies' had VASP's energies for the supercells, and not our DFT code's. The cells weren't relaxed again in our DFT code, which would usually change the energies only slightly. A capture's relaxation and emission peak are more sensitive to that."}, "notes": ["Charges from +2 to −2 were calculated, in a supercell of 54 atoms whose images lie 9.5 Å apart. There, at one mean-value k-point, away from Γ, VASP relaxed 15 defect structures with PBEsol, and then, with r²SCAN, the best at each charge that the defect held. A relaxation stops, often at its first step in the second functional, once it is predicted to gain under 4 meV more in the first or 8 meV in the second, and that gain is counted. One that runs out of steps may have up to 50 meV left. The size correction (after Kumagai and Oba) uses a static permittivity of 8.1 to 11.6 by axis.", "The remaining notes are on the crystal's structure and ground state.", "The gap in r²SCAN is typically 20 to 30% too narrow, by our tests."], "caution": "Some of these results are doubtful; see the notes after them.", "structure": {"cell": {"a": 5.469, "c": 11.574}, "sites": [["Ba", "2b", 0, 0, 0], ["Bi", "2c", "1/3", "2/3", 0.25], ["Sb", "2d", "2/3", "1/3", 0.25], ["O", "12i", 0.0149, 0.39, 0.6507]], "relaxed_in": "r²SCAN", "starting_structure": "a calculated one from the Alexandria database"}, "values": {"host_band_gap_eV": 3.36, "stable_charges": [1, 0], "transition_levels": [{"charges": "+1/0", "above_valence_band_eV": 0.9, "below_conduction_band_eV": 2.46, "kind": "hole localised at the defect"}], "formation_energy_with_fermi_level_at_valence_band_top_eV": {"+2": null, "+1": -0.87, "0": 0.03}, "formation_energy_with_fermi_level_in_mid_gap_eV": 0.03, "growth_for_these_energies": {"chemical_potentials_from_elements_at_0_K_eV": {"Sb": -5.63, "Bi": -3.02}, "in_equilibrium_with": ["solid BaBi₂O₆ (structure by analogy)", "solid BaSb₂O₆ from the Materials Project", "solid Bi₄O₇ from the Materials Project", "solid Ba₂Bi₂O₇ (structure by analogy)"]}, "unpaired_electrons": {"+1": 1, "0": 0}, "capture_of_a_carrier": {"charge_before": 1, "captures": "electron", "zero_phonon_line_eV": 2.46, "relaxation_energy_eV": 1.51, "mean_phonon_energy_meV": 57, "huang_rhys_factor": 26.2, "classical_barrier_to_nonradiative_capture_eV": 0.15, "emission_peak_if_radiative_eV": 0.95, "emission_width_at_300_K_eV": 0.77}}, "ground_state": {"method": "r²SCAN", "program": "our DFT code", "energy_above_hull_meV_per_atom": 3, "magnetic_order": "none"}, "notes_on_the_results": {"notes": ["Aligned by the mean electrostatic potential, HSE06's valence-band top lies 0.77 eV below r²SCAN's, and its conduction-band bottom 0.26 eV above r²SCAN's, whose gap is 2.32 eV with the supercell's settings. These values leave out spin–orbit coupling, which widens the ground state's gap by 0.03 eV. Unless it is said below, a deep level stays put while those edges move, so its depth changes by that edge's shift.", "The formation energies and levels are from single points in our DFT code with r²SCAN, at the same k-point, on the structures that VASP relaxed: the perfect cell's and the defect's at charges of +2, 0 and −2, and also as the trapped hole distorts it. The elements' energies are our DFT code's too, as the chemical potentials are. The structures, the spins, the orbitals that decide which states count and the relaxation that follows a capture are VASP's. So are r²SCAN's own gap and band edges above, and the energy by which the perfect crystal traps a carrier, which therefore compares only roughly with the energies here.", "At the level (+1/0) the hole is localised on a pair of O that were 2.54 Å apart. Its energy is taken from the orbital that it empties, in the distorted cell with that orbital filled, since r²SCAN would spread it out, and moves with the valence-band top from r²SCAN to HSE06. No negative state was found to be stable in the gap (though the crossing (0/−2) lies only 0.29 eV inside the conduction band).", "At a charge of 0, it has 6 O at 2.01 Å, where Bi had 6 O at 2.11 Å. At a charge of +1 the defect has the localised hole. It is shared by two O, which close from 2.54 to 2.26 Å and hold 46% of its orbital each.", "At a charge of +2 it or the atoms near it can rearrange, but the best such structure that was found didn't come out stable: it has 6 O at 1.93 to 2.10 Å, where Bi had 6 O at 2.11 Å, and lies 0.4 Å off the site.", "By these energies the crystal can't form from O₂ at 1000 K and 1 bar (−1.10 eV for O), so, of the growths that its competing phases allow, the one that needs the least of that gas is taken, whether or not it is the best. These energies put the crystal 3 meV per atom above its competing phases of other formulas, which is within the functional's error, so it is taken as level with them, which narrows the chemical potentials' range or fixes them.", "At a charge of +1 the defect can capture an electron from the conduction-band bottom, which frees 2.46 eV. The atoms then move, by 3.2 amu^½ Å in mass-weighted distance, and give 1.51 eV to phonons, so the emission peaks at 0.95 eV. Of that relaxation, 0.36 eV is the correction for the cell's size, mostly for the ions' polarisation beyond it. The motion and its forces are only those within the cell. By the forces that set off that motion, the phonons' mean energy is 57 meV, and so the Huang–Rhys factor is 26. That makes the band 0.69 eV wide at half its height in the cold, and 0.77 eV at 300 K. The two states' parabolas cross 0.15 eV up, which is the classical barrier to capture without light. Any error in HSE06's gap passes into these energies. Stiff modes rule the phonons' mean energy, so the Huang–Rhys factor is a lower bound. The electron is taken from its band's edge, though by this method it first traps itself in this crystal, by 0.37 eV, which would lower the zero-phonon line by as much. In our tests in GaN, this method's emission peaks were 0.15 to 0.9 eV too low.", "By this method a hole also traps itself in the perfect crystal, by 0.76 eV, so no more than the rest of its depth binds it to the defect.", "These numbers aren't settled, and are only for information. With the Fermi level at the valence-band top, the formation energy came out at 7.32 eV at a charge of −2.", "With the Fermi level near enough to the valence-band top its energy is below zero, so it would form until it had pushed the Fermi level back.", "By this method, the last hole at a charge of +1 is bound hardly more deeply, if at all, than one that traps itself in the perfect crystal, which gains 0.76 eV with its self-interaction avoided. So it may belong or pass to the host, and that charge may not be stable. An electron that might trap itself beside it wasn't sought. Only the nearest neighbours are listed, so longer bonds may be left out. In such a compound of Bi, HSE06's gap may be too wide as well as too narrow, and the levels' depths err with it. The edges' error also passes into the formation energies of charged states, and of those with a shallow or localised carrier.", "With two or more holes, this defect may have a lower structure than the search found, since the atoms around it can then bond or move in more ways than were tried. So the values that this is likeliest to change aren't given, and the others are for the structures that were found."]}, "run_times": {"this_property": ["Our DFT code, r²SCAN single point (18 atoms, 48 k-points): 9 s on 4 vCPUs (AMD EPYC).", "Our DFT code, HSE06 single point with band energies (18 atoms, 48 k-points, bands at 1 k-point): 61 s on 16 vCPUs (AMD EPYC).", "Our DFT code, r²SCAN single point with band energies (18 atoms, 75 k-points, bands at 4 k-points): 12 s on 4 vCPUs (AMD EPYC).", "Our DFT code, r²SCAN DFPT Γ-point phonons, permittivity and Born charges with their ground state (18 atoms, 75 k-points, further k-points of its own for the field's response): 55 s on 16 vCPUs (AMD EPYC).", "pydefect, finite-size charge corrections, 19 runs: 2 to 3 s each on 4 vCPUs, summing to 48 s.", "Our DFT code, r²SCAN single point, 5 runs (54 atoms, 1 k-point): from 23 s to 46 s on 4 vCPUs (Intel Xeon), summing to 3.0 min.", "Our DFT code, r²SCAN single point with band energies (18 atoms, 75 k-points, bands at 13 k-points): 16 s on 4 vCPUs (Intel Xeon).", "Its runs, timed or not, include those on the perfect crystal, and any on an element, but not those behind its hull of competing phases."]}}